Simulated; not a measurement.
{"formula": "Zr3Pt4Zn2", "space_group": "C2/m", "property": "plasma frequency and Fermi velocity", "method": {"name": "r²SCAN", "program": "The DFT code and BoltzTraP2 26.3.1", "known_error": "In our tests on 28 metals, its plasma frequencies missed the measured ones by 13% in the median and were mostly too high, most of all in the magnets Fe and FeSn, at 1.7 and 2.6 times the measured."}, "notes": ["BoltzTraP2 interpolated the bands from 951 irreducible k-points. The sums over the Fermi surface are at 300 K, without spin–orbit coupling. The plasma frequency is Drude's, unscreened. All electrons are taken to have one mean free path λ, which isn't calculated. Correlations that make electrons heavier are left out."], "structure": {"cell": {"a": 8.208, "b": 4.692, "c": 8.429, "beta": 102.24}, "sites": [["Zr", "2a", 0, 0, 0], ["Zr", "4i", 0.3728, 0, 0.2602], ["Pt", "4i", 0.0493, 0, 0.334], ["Pt", "4i", 0.3128, 0, 0.9278], ["Zn", "4i", 0.268, 0, 0.5989]], "relaxed_in": "r²SCAN", "starting_structure": "a calculated one from the Alexandria database"}, "values": {"plasma_frequency_eV": 2.97, "rms_fermi_velocity_1e5_m_per_s": 3.16, "resistivity_times_mean_free_path_1e-16_ohm_m2": 18.7, "lowest_plasma_frequency_eV": 2.62, "highest_plasma_frequency_eV": 3.39, "resistivity_times_mean_free_path_along_best_axis_1e-16_ohm_m2": 14.8, "resistivity_times_mean_free_path_along_worst_axis_1e-16_ohm_m2": 23.0}, "ground_state": {"method": "r²SCAN", "program": "dft", "energy_above_hull_meV_per_atom": 88, "magnetic_order": "none"}, "notes_on_the_results": {"notes": ["The plasma frequency is 3.39 eV at 4° from a, 2.85 along b and 2.62 at 4° from the normal to the ab plane, with a root mean square of 2.97. On their own k-mesh, these sums have 0.60 states per eV and atom at the Fermi level.", "The resistivity times λ is 14.8 × 10⁻¹⁶ Ω m² at 5° from a, 20.5 along b and 23.0 at 5° from the normal to the ab plane, with a harmonic mean of 18.7."]}, "run_times": {"this_property": ["r²SCAN single point with band energies, 5 runs (9 atoms, 288 k-points): from 13 s (bands at 349 k-points) to 25 s (bands at 951 k-points) on 16 vCPUs (AMD EPYC), summing to 93 s.", "BoltzTraP2, band interpolation and Boltzmann transport, 3 runs (9 atoms, 4 bands): from 4 s (349 irreducible k-points) to 5 s (951 irreducible k-points) on 4 vCPUs (Intel Xeon), summing to 14 s.", "Together these used 26 vCPU-minutes."]}}